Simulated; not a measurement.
{"formula": "Ba2LaInO5", "space_group": "Cmc2_1", "property": "Bader charges", "method": {"name": "r²SCAN, with Bader's analysis of the density", "program": "our DFT code", "known_error": "In our tests on over 100 crystals, our DFT code's and VASP's mean charges of an element differed by 0.01 e in the median, and by about 0.3 e at most, in perchlorates, where our DFT code's match a calculation with all the electrons."}, "notes": ["Sites are numbered by element in the order of the structure's list, and are given only where an element's atoms differ by 0.05 e or more.", "A Bader charge is not an oxidation state: in a salt it's usually smaller, and in an alloy it also counts how the atoms share the space.", "Our own script averages the atoms' charges, and gives any maximum of the density on a bond between two like atoms of a non-metal or metalloid to those atoms.", "The remaining notes are on the crystal's structure and ground state.", "The gap in r²SCAN is typically 20 to 30% too narrow, by our tests."], "structure": {"cell": {"a": 3.704, "b": 14.863, "c": 11.48}, "sites": [["Ba", "4a", 0, 0.1029, 0], ["Ba", "4a", 0, 0.1366, 0.3992], ["La", "4a", 0, 0.2174, 0.6815], ["In", "4a", 0, 0.4775, 0.2341], ["O", "4a", 0, 0.0491, 0.6519], ["O", "4a", 0, 0.2786, 0.043], ["O", "4a", 0, 0.3267, 0.3053], ["O", "4a", 0, 0.3774, 0.6946], ["O", "4a", 0, 0.4903, 0.91]], "relaxed_in": "r²SCAN", "starting_structure": "a calculated one from the Alexandria database"}, "values": {"mean_charges_e": {"Ba": 1.53, "La": 2.04, "In": 1.8, "O": -1.38}, "charges_of_unlike_sites_e": {"O1": -1.33, "O2": -1.42, "O3": -1.4, "O4": -1.4, "O5": -1.37}, "mean_basin_volumes_Å3": {"Ba": 23.7, "La": 18.7, "In": 13.8, "O": 15.7}}, "ground_state": {"method": "r²SCAN", "program": "our DFT code", "energy_above_hull_meV_per_atom": 53, "magnetic_order": "none"}, "run_times": {"this_property": ["Our DFT code, r²SCAN single point with Bader charges (18 atoms, 144 k-points): 50 s on 4 vCPUs (AMD EPYC)."]}}